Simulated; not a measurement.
{"formula": "BaPt2ZnSn", "space_group": "I-4m2", "property": "band gap", "method": {"name": "HSE06, without phonons or spin–orbit coupling", "program": "dft", "known_error": "In our tests HSE06 closed several narrow gaps, of up to 0.3 eV, and an optical one of 0.75 eV. A zero can also be false where the real crystal has a lower symmetry."}, "structure": {"cell": {"a": 4.484, "c": 11.306}, "sites": [["Ba", "2a", 0, 0, 0], ["Pt", "4e", 0, 0, 0.3777], ["Zn", "2c", 0, 0.5, 0.25], ["Sn", "2d", 0, 0.5, 0.75]], "relaxed_in": "r²SCAN", "starting_structure": "a calculated one from the Alexandria database"}, "values": {"band_gap_eV": 0.0, "band_gap_with_spin_orbit_eV": null}, "ground_state": {"method": "r²SCAN", "program": "dft", "energy_above_hull_meV_per_atom": 89, "band_gap_eV": 0.0, "band_gap_with_spin_orbit_eV": 0.0, "magnetic_order": "none"}, "notes_on_the_results": {"notes": ["HSE06 with spin–orbit coupling wasn't run, since so plain a metal would have no gap with it either."]}, "run_times": {"this_property": ["HSE06 single point with band energies (5 atoms, 147 k-points, bands at 7 k-points): 16 s on 16 vCPUs (AMD EPYC)."]}}